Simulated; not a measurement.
{"formula": "La2VN2", "space_group": "C2/m", "property": "magnetic ground state among collinear orders", "method": {"name": "r²SCAN", "program": "dft", "known_error": "On metals of V to Ni other than oxides and halides in our tests, it told rightly whether a magnet has a net moment or is an antiferromagnet in 82 of 96, made strong magnets' net moments 14% too large on average, and gave moments to 13 of 22 that have no magnetic order. Its competing phases and elements may have used any of our builds. Put on one zero, their energies agreed within 0.13 meV per atom in nine of ten, but about one magnetic run in fifty ended in another state."}, "notes": ["The moments are spins alone, and a site's is that within a sphere whose radius is about 0.4 of its atom's shortest bond.", "A label such as N2 counts that element's sites, in the structure's order.", "Plain r²SCAN's moments in the antiferromagnetic metals that we tested were about right where the measured ones are large, but 1 to 2 μB too high where those are about 2 μB or less. Plain r²SCAN also gives moments, small or large, to many metals that have no magnetic order."], "caution": "Some of these results are doubtful; see the notes after them.", "values": {"magnetic_order": "antiferromagnetic", "kind_of_order_is_decided_in_this_method": false, "net_moment_μB_per_formula_unit": 0.0, "site_moments_μB": {"V": [0.31, -0.31], "N2": [0.04, -0.04]}, "list_of_orders": [{"order": "the ground state's order (spins opposed in none of the V–V pairs at 4.62 Å and all at 5.10 Å)", "energy_meV_per_magnetic_atom": -3.4}, {"order": "parallel spins", "energy_meV_per_magnetic_atom": 0}, {"order": "spins opposed in half of the V–V pairs at 4.62 Å and half at 5.10 Å", "energy_meV_per_magnetic_atom": 4.9}, {"order": "no moments", "energy_meV_per_magnetic_atom": 6.9}]}, "structure": {"cell": {"a": 11.24, "b": 5.416, "c": 6.717, "beta": 120.24}, "sites": [["La", "4i", 0.0395, 0, 0.2928], ["La", "4i", 0.3191, 0, 0.8707], ["V", "4i", 0.3647, 0, 0.3726], ["N", "4i", 0.1879, 0, 0.1112], ["N", "4i", 0.4963, 0, 0.7075]], "relaxed_in": "r²SCAN", "starting_structure": "a calculated one from the Alexandria database"}, "ground_state": {"method": "r²SCAN", "program": "dft", "energy_above_hull_meV_per_atom": 55}, "notes_on_the_results": {"notes": ["By their coarse meshes of k-points, the list's energies can be several meV off.", "The magnetic order is undecided, since the lowest states are too close to rank with confidence. The values are for one of them. Spins are parallel out to 4.62 Å, and opposed in all of the V–V pairs at 5.10 Å and in none at 5.42 Å. The spins form (001) layers 1.5 to 4.3 Å apart, two up and two down. DFT often gives a metal weak moments that the real one lacks, so this one's may not be real.", "This is the lowest state found from 13 collinear starts. The list's distances and energies, per V, are from rougher runs with fewer k-points, on the structure relaxed from parallel spins. With the full k-points, and relaxed only where that promised a gain, this state lies 2.4 meV per V below parallel spins. Relaxing this order promised next to no gain, so its structure is the one to which the parallel start relaxed."]}}